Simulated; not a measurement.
{"formula": "Ti3MnRu2Al3", "space_group": "P-62m", "property": "Bader charges", "method": {"name": "r²SCAN, with Bader's analysis of the density", "program": "our DFT code", "known_error": "In our tests on over 100 crystals, our DFT code's and VASP's mean charges of an element differed by 0.01 e in the median, and by about 0.3 e at most, in perchlorates, where our DFT code's match a calculation with all the electrons."}, "notes": ["A Bader charge is not an oxidation state: in a salt it's usually smaller, and in an alloy it also counts how the atoms share the space.", "Our own script averages the atoms' charges, and gives any maximum of the density on a bond between two like atoms of a non-metal or metalloid to those atoms.", "Electrons between the atoms, as in an electride, count as an atom's unless the density has a maximum there."], "values": {"mean_charges_e": {"Ti": 1.21, "Mn": -2.11, "Ru": -2.4, "Al": 1.09}, "mean_basin_volumes_Å3": {"Ti": 10.4, "Mn": 19.6, "Ru": 25.2, "Al": 9.9}}, "structure": {"cell": {"a": 7.094, "c": 3.004}, "sites": [["Ti", "3f", 0.2702, 0, 0], ["Mn", "1b", 0, 0, 0.5], ["Ru", "2c", "1/3", "2/3", 0], ["Al", "3g", 0.6221, 0, 0.5]], "relaxed_in": "r²SCAN", "starting_structure": "a calculated one from the Alexandria database"}, "ground_state": {"method": "r²SCAN", "program": "our DFT code", "energy_above_hull_meV_per_atom": 128, "magnetic_order": "none"}, "run_times": {"this_property": ["Our DFT code, r²SCAN single point with Bader charges (9 atoms, 784 k-points): 42 s on 4 vCPUs (AMD EPYC)."]}}